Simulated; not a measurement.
{"formula": "C20H14N4", "space_group": "P-1", "property": "effective masses", "method": {"name": "r²SCAN+rVV10 without spin–orbit coupling or phonons, as the bare bands' conductivity masses, averaged over each edge's carriers at 300 K", "program": "The DFT code and BoltzTraP2 26.3.1"}, "notes": ["A carrier's mass is the harmonic mean over directions.", "The distance to the next band is the least at one k-point, among the states within 0.1 eV of the edge.", "Coordinates of k are in the reciprocal axes of the conventional cell.", "The remaining notes are on the crystal's structure and ground state.", "In a crystal of molecules, the gap in r²SCAN+rVV10 was typically 35 to 45% narrower than by G₀W₀ in our tests."], "structure": {"cell": {"a": 5.64, "b": 7.892, "c": 8.601, "alpha": 94.76, "beta": 106.38, "gamma": 96.07}, "sites": [["C", "2i", 0.0194, 0.2554, 0.3877], ["C", "2i", 0.0472, 0.8722, 0.8897], ["C", "2i", 0.0906, 0.7468, 0.7759], ["C", "2i", 0.113, 0.0024, 0.1704], ["C", "2i", 0.1543, 0.8775, 0.0585], ["C", "2i", 0.18, 0.134, 0.4466], ["C", "2i", 0.225, 0.0108, 0.3413], ["C", "2i", 0.2416, 0.6207, 0.2036], ["C", "2i", 0.4455, 0.5353, 0.2444], ["C", "2i", 0.4574, 0.2625, 0.8871], ["H", "2i", 0.0146, 0.6491, 0.5257], ["H", "2i", 0.0587, 0.6036, 0.2213], ["H", "2i", 0.208, 0.6508, 0.8209], ["H", "2i", 0.263, 0.138, 0.5769], ["H", "2i", 0.343, 0.9158, 0.3877], ["H", "2i", 0.3641, 0.176, 0.9487], ["H", "2i", 0.4671, 0.4244, 0.3103], ["N", "2i", 0.3061, 0.7507, 0.1195], ["N", "2i", 0.3679, 0.3907, 0.812]], "relaxed_in": "r²SCAN+rVV10", "starting_structure": "a measured one from the Crystallography Open Database"}, "values": {"electron_mass_mₑ": 4.9, "electron_masses_by_direction_mₑ": {"at 7° from c": 2.1, "at 8° from the normal to the bc plane": 9.5, "at 8° from b": 24}, "electron_density_of_states_mass_mₑ": 6.6, "effective_density_of_conduction_states_at_300_K_per_cm3": 4.3e+20, "conduction_bottom_at": "zone-boundary point k = (0.5, −0.5, 0)", "distance_to_the_next_conduction_band_eV": 1.3, "hole_mass_mₑ": 3.7, "hole_masses_by_direction_mₑ": {"at 8° from c": 1.8, "at 8° from the normal to the bc plane": 6.4, "at 4° from b": 10}, "hole_density_of_states_mass_mₑ": 4.3, "effective_density_of_valence_states_at_300_K_per_cm3": 2.2e+20, "valence_top_at": "zone-boundary point k = (0.5, 0, −0.5)", "distance_to_the_next_valence_band_eV": 0.38}, "ground_state": {"method": "r²SCAN+rVV10", "program": "dft", "energy_above_hull_meV_per_atom": 217, "magnetic_order": "none"}, "notes_on_the_results": {"notes": ["The remaining notes are on the crystal's structure and ground state.", "Its volume ends 5% smaller than in the measured structure from which it began. The calculation leaves out thermal and zero-point expansion."], "on_the_method": {"known_error": "We have no test on crystals of molecules or on bands as narrow as its electrons' and holes', whose masses depend strongly on the functional, and whose real carriers often hop as small polarons."}}, "run_times": {"this_property": ["r²SCAN+rVV10 single point with band energies, 5 runs (38 atoms, 32 k-points): from 13 s (bands at 85 k-points) to 27 s (bands at 320 k-points) on 16 vCPUs (AMD EPYC), summing to 88 s.", "BoltzTraP2, band interpolation and Boltzmann transport (38 atoms, 3 bands, 535 irreducible k-points): 7 s on 4 vCPUs (AMD EPYC).", "Together these used 24 vCPU-minutes."]}}